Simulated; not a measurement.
{"material": "amorphous Sr₀.₉Zn₀.₁O₀.₈₆N₀.₁ on monolayer WS₂", "family": "amorphous insulators on monolayer channels", "design": {"channel": "WS2", "host": "Sr", "guest": "Zn", "share": 0.1, "nitrogen": 0.1}, "what": "one cell of amorphous Sr₀.₉Zn₀.₁O₀.₈₆N₀.₁", "formula": "Sr48Zn5N4O47", "method": "Quenched from the melt with the learned potential PET-MAD, which also gave the vibrations, and relaxed with its cell in r²SCAN (our DFT code). The gap with vibrations is from one snapshot, so its difference from the gap at rest is noisy. A gap is at Γ. It passes over one filled level for every 20 anions, and up to as many empty ones that are spread over fewer than ten atoms. The optical permittivity is from r²SCAN in VASP.", "check_against_measurements": {"summary": "This method failed its check, against 20 barriers for holes by photoemission on MoS₂ and WS₂ of one or more layers. A change of insulator was 1.31 eV off (root mean square), where 0.5 was allowed and predicting no change gives 1.28. The values were 1.0 eV off, and the worst, one each of TiO₂ and ZnO, 2.5 eV. Three changes of channel on silica were 0.95 eV off, against 0.57. Six conduction edges by internal photoemission were from 0.4 eV too low to 1.4 eV too high. These figures are from before hydrogen was tethered to the anions in the melt. The channel's gap, which the barrier for electrons subtracts, is unchecked, as are the density, the permittivity and the bonds.", "properties": {}}, "caveats": ["By our own rule, a cell is partly crystallised if its cations' strongest Bragg peak is over half a perfect crystal's. Glassy ones have 0.15 to 0.4 of it, and some lie between.", "The hybrid's gaps of these glasses can miss those of real films by about 2 eV either way. Silica's is 9.9 eV against a measured 8.9 (Afanas'ev and Stesmans, 2000)."], "quench_ps": 13.8, "partly_crystallised": false, "gap_ev": {"r2scan": 1.47, "hse06": 2.169, "dielectric_dependent_pbe0": 3.09, "dielectric_dependent_pbe0_with_vibrations": 3.186}, "cations": {"Sr": {"anions_around": 5.0, "median_bond_angstrom": 2.516}, "Zn": {"anions_around": 2.8, "median_bond_angstrom": 1.877}}, "largest_force_left_ev_angstrom": 0.05, "structure_from_learned_potential": {"lattice_angstrom": [[12.746, 0.0, 0.0], [0.0, 12.746, 0.0], [0.0, 0.0, 12.746]], "sites_fractional": [["O", 0.6387, 0.5062, 0.0266], ["Zn", 0.3822, 0.3792, 0.517], ["Sr", 0.0136, 0.5854, 0.9331], ["Sr", 0.7623, 0.6511, 0.0983], ["Sr", 0.5108, 0.1315, 0.5457], ["Sr", 0.9265, 0.1334, 0.3445], ["O", 0.9947, 0.9558, 0.6966], ["O", 0.4395, 0.9779, 0.6291], ["Sr", 0.0075, 0.6024, 0.2288], ["Zn", 0.2957, 0.5722, 0.4897], ["O", 0.6828, 0.1317, 0.6385], ["Sr", 0.0457, 0.1266, 0.6265], ["Sr", 0.4489, 0.8728, 0.0854], ["Sr", 0.779, 0.0468, 0.7941], ["O", 0.4132, 0.8097, 0.2727], ["Sr", 0.8423, 0.1922, 0.0155], ["Sr", 0.1152, 0.3953, 0.4947], ["O", 0.9248, 0.3714, 0.9921], ["Sr", 0.7019, 0.6268, 0.3719], ["O", 0.2403, 0.4854, 0.6356], ["Sr", 0.7726, 0.4359, 0.9028], ["Sr", 0.8887, 0.4121, 0.3802], ["Sr", 0.4666, 0.3894, 0.2868], ["Sr", 0.5569, 0.6361, 0.9082], ["O", 0.0668, 0.74, 0.334], ["Sr", 0.5561, 0.8886, 0.7484], ["O", 0.7229, 0.3984, 0.7242], ["O", 0.9242, 0.1807, 0.7662], ["Sr", 0.0482, 0.0487, 0.8674], ["O", 0.5325, 0.0579, 0.3797], ["O", 0.1556, 0.6173, 0.1045], ["Sr", 0.0004, 0.9024, 0.0759], ["O", 0.8271, 0.5451, 0.2517], ["Sr", 0.1104, 0.8094, 0.7536], ["Zn", 0.8993, 0.8614, 0.6315], ["O", 0.3617, 0.0597, 0.0654], ["Sr", 0.7115, 0.4053, 0.1755], ["Sr", 0.6761, 0.1407, 0.2628], ["O", 0.4459, 0.4928, 0.8386], ["O", 0.2105, 0.8968, 0.1059], ["O", 0.861, 0.8156, 0.4947], ["Sr", 0.5088, 0.375, 0.002], ["Sr", 0.722, 0.916, 0.0561], ["O", 0.8623, 0.8031, 0.1465], ["Sr", 0.295, 0.536, 0.9796], ["O", 0.6193, 0.9709, 0.8997], ["O", 0.8743, 0.9983, 0.9583], ["Sr", 0.2318, 0.4273, 0.232], ["O", 0.752, 0.8851, 0.6987], ["Zn", 0.2685, 0.9833, 0.9814], ["O", 0.023, 0.0064, 0.2517], ["N", 0.2253, 0.9374, 0.8529], ["Sr", 0.3255, 0.0733, 0.7571], ["Sr", 0.9148, 0.8679, 0.3189], ["Sr", 0.4232, 0.8417, 0.4826], ["O", 0.6085, 0.8061, 0.4629], ["N", 0.4679, 0.3186, 0.6109], ["Sr", 0.1722, 0.0745, 0.1795], ["Sr", 0.2149, 0.7626, 0.9717], ["Sr", 0.5952, 0.8885, 0.2913], ["O", 0.425, 0.2178, 0.8706], ["O", 0.9421, 0.7203, 0.6899], ["O", 0.9658, 0.252, 0.5019], ["Sr", 0.2252, 0.7674, 0.2416], ["Sr", 0.8207, 0.2648, 0.6329], ["N", 0.8415, 0.2535, 0.2195], ["Sr", 0.5889, 0.2566, 0.7655], ["Sr", 0.0499, 0.3096, 0.8536], ["O", 0.5492, 0.2641, 0.1744], ["O", 0.6132, 0.7669, 0.119], ["Sr", 0.0268, 0.6965, 0.5071], ["O", 0.5891, 0.0151, 0.1465], ["Sr", 0.5442, 0.1171, 0.9906], ["Sr", 0.4846, 0.6325, 0.1728], ["O", 0.5491, 0.6952, 0.7222], ["Sr", 0.2717, 0.2321, 0.0087], ["N", 0.3083, 0.4497, 0.4117], ["Sr", 0.7155, 0.9676, 0.5124], ["O", 0.2119, 0.3832, 0.9197], ["O", 0.2682, 0.2416, 0.2076], ["O", 0.0105, 0.4755, 0.7746], ["Sr", 0.3591, 0.6348, 0.72], ["O", 0.7219, 0.5542, 0.5377], ["O", 0.8234, 0.6243, 0.9156], ["Sr", 0.0124, 0.3138, 0.1429], ["O", 0.5899, 0.5184, 0.2815], ["O", 0.0555, 0.424, 0.2942], ["O", 0.09, 0.1601, 0.0229], ["O", 0.1954, 0.6399, 0.8212], ["Sr", 0.7024, 0.7281, 0.6027], ["O", 0.391, 0.4663, 0.1288], ["O", 0.7829, 0.0103, 0.3494], ["Sr", 0.3217, 0.3477, 0.7617], ["O", 0.1783, 0.1906, 0.7376], ["O", 0.0287, 0.785, 0.923], ["Sr", 0.8594, 0.7926, 0.85], ["O", 0.4026, 0.7063, 0.9987], ["Zn", 0.1408, 0.5266, 0.7361], ["O", 0.3048, 0.7035, 0.544], ["Sr", 0.4284, 0.1263, 0.2305], ["O", 0.678, 0.2511, 0.9375], ["Sr", 0.8751, 0.5387, 0.663], ["Sr", 0.5828, 0.4887, 0.6453], ["O", 0.9821, 0.5199, 0.5099]]}, "structure_after_r2scan": {"lattice_angstrom": [[12.545, 0.056, 0.094], [0.056, 12.767, -0.546], [0.094, -0.546, 12.857]], "sites_fractional": [["O", 0.6489, 0.4933, 0.0095], ["Zn", 0.3805, 0.3842, 0.5256], ["Sr", 0.0151, 0.6126, 0.9326], ["Sr", 0.7514, 0.6507, 0.0986], ["Sr", 0.5075, 0.1323, 0.5496], ["Sr", 0.9264, 0.1336, 0.3494], ["O", 0.025, 0.9418, 0.6774], ["O", 0.4486, 0.9689, 0.6258], ["Sr", 0.0082, 0.6104, 0.2151], ["Zn", 0.2811, 0.5745, 0.4991], ["O", 0.6836, 0.1355, 0.6421], ["Sr", 0.0634, 0.1156, 0.6286], ["Sr", 0.4706, 0.8803, 0.0532], ["Sr", 0.7699, 0.0607, 0.8007], ["O", 0.3922, 0.8084, 0.3016], ["Sr", 0.8535, 0.183, 0.0225], ["Sr", 0.1156, 0.3823, 0.4912], ["O", 0.9108, 0.367, 0.0111], ["Sr", 0.7005, 0.6474, 0.3593], ["O", 0.235, 0.456, 0.6424], ["Sr", 0.795, 0.4406, 0.8931], ["Sr", 0.8799, 0.4391, 0.3827], ["Sr", 0.4799, 0.4133, 0.287], ["Sr", 0.5653, 0.6192, 0.8978], ["O", 0.0635, 0.7425, 0.3362], ["Sr", 0.5518, 0.8712, 0.7491], ["O", 0.7304, 0.4039, 0.7155], ["O", 0.9307, 0.1657, 0.7653], ["Sr", 0.0514, 0.0286, 0.8602], ["O", 0.5155, 0.089, 0.3732], ["O", 0.1443, 0.6454, 0.0865], ["Sr", 0.0006, 0.9001, 0.0717], ["O", 0.8295, 0.5534, 0.2453], ["Sr", 0.1286, 0.7929, 0.7357], ["Zn", 0.9038, 0.864, 0.6327], ["O", 0.3627, 0.0687, 0.0612], ["Sr", 0.7289, 0.4044, 0.159], ["Sr", 0.6723, 0.1504, 0.2733], ["O", 0.44, 0.4817, 0.8484], ["O", 0.2078, 0.9097, 0.0931], ["O", 0.8573, 0.8178, 0.4933], ["Sr", 0.502, 0.3806, 0.0084], ["Sr", 0.7263, 0.9155, 0.0723], ["O", 0.8711, 0.7945, 0.143], ["Sr", 0.288, 0.5371, 0.9868], ["O", 0.5965, 0.9343, 0.9206], ["O", 0.8684, 0.9896, 0.9569], ["Sr", 0.2355, 0.4345, 0.2443], ["O", 0.7501, 0.8887, 0.7005], ["Zn", 0.2758, 0.9828, 0.9746], ["O", 0.0335, 0.9958, 0.2594], ["N", 0.245, 0.9233, 0.8439], ["Sr", 0.3375, 0.0624, 0.7617], ["Sr", 0.9125, 0.8667, 0.321], ["Sr", 0.4124, 0.8178, 0.4968], ["O", 0.6053, 0.8077, 0.4635], ["N", 0.4685, 0.3223, 0.6122], ["Sr", 0.1622, 0.0844, 0.1694], ["Sr", 0.2247, 0.7658, 0.9621], ["Sr", 0.5647, 0.9075, 0.3018], ["O", 0.4321, 0.2171, 0.8755], ["O", 0.9311, 0.7205, 0.6817], ["O", 0.9843, 0.2369, 0.5104], ["Sr", 0.208, 0.8076, 0.2431], ["Sr", 0.833, 0.2553, 0.6363], ["N", 0.8444, 0.256, 0.2292], ["Sr", 0.5906, 0.2735, 0.769], ["Sr", 0.0455, 0.3017, 0.8659], ["O", 0.5515, 0.2745, 0.1662], ["O", 0.6097, 0.7795, 0.1407], ["Sr", 0.031, 0.6933, 0.5038], ["O", 0.5874, 0.0237, 0.1521], ["Sr", 0.5504, 0.1182, 0.9932], ["Sr", 0.4678, 0.6552, 0.1784], ["O", 0.5525, 0.6729, 0.7092], ["Sr", 0.2661, 0.2289, 0.0025], ["N", 0.3185, 0.4544, 0.4191], ["Sr", 0.7164, 0.9644, 0.5197], ["O", 0.208, 0.3792, 0.9278], ["O", 0.2507, 0.2516, 0.2007], ["O", 0.9952, 0.466, 0.7895], ["Sr", 0.358, 0.6023, 0.7269], ["O", 0.7368, 0.5478, 0.5091], ["O", 0.8146, 0.6354, 0.9128], ["Sr", 0.014, 0.3193, 0.1521], ["O", 0.5936, 0.5414, 0.2574], ["O", 0.055, 0.4441, 0.2946], ["O", 0.0742, 0.1583, 0.0196], ["O", 0.1908, 0.6242, 0.8235], ["Sr", 0.7147, 0.7253, 0.5934], ["O", 0.3851, 0.4786, 0.1361], ["O", 0.7756, 0.0145, 0.3545], ["Sr", 0.3195, 0.3345, 0.7668], ["O", 0.1859, 0.1767, 0.7573], ["O", 0.0329, 0.7994, 0.9058], ["Sr", 0.8526, 0.8012, 0.8473], ["O", 0.4111, 0.7025, 0.9952], ["Zn", 0.1299, 0.5044, 0.7404], ["O", 0.2615, 0.7, 0.5739], ["Sr", 0.4215, 0.1479, 0.2258], ["O", 0.6942, 0.2134, 0.9153], ["Sr", 0.8781, 0.5387, 0.666], ["Sr", 0.5994, 0.4836, 0.6196], ["O", 0.9928, 0.5149, 0.5227]]}, "run_times": ["r²SCAN and HSE06 on the channel in our DFT code, 2 runs (3 to 12 atoms): 22 to 28 s each on 16 vCPUs (AMD EPYC, Intel Xeon).", "melt, quench and vibrations of the glass with PET-MAD, 6 runs (104 atoms): 2,010 to 2,328 s each on 4 vCPUs (AMD EPYC).", "r²SCAN relaxation of the glass in our DFT code, 6 runs (104 atoms): 210 to 1,118 s each on 16 vCPUs (AMD EPYC, Intel Xeon).", "levels of the glass in our DFT code, once with HSE06 and twice with dielectric-dependent PBE0, 6 runs (104 atoms): 412 to 640 s each on 16 vCPUs (AMD EPYC, Intel Xeon).", "melt and quench of the film with PET-MAD, 16 runs (127 atoms): 1,657 to 3,925 s each on 4 vCPUs (AMD EPYC).", "relaxation of the sheet on the film with PET-MAD and D3, 16 runs (163 atoms): 245 to 634 s each on 4 vCPUs (AMD EPYC).", "r²SCAN+rVV10 relaxation of the stack in our DFT code, 16 runs (163 atoms): 104 to 286 s each on 16 vCPUs (AMD EPYC, Intel Xeon)."]}